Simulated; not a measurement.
{"formula": "BaLaSb", "space_group": "I4/mmm", "property": "magnetic ground state among collinear orders", "method": {"name": "r²SCAN+rVV10", "program": "dft", "known_error": "On metals with no moment on V to Ni or in an f shell in our tests, it told rightly whether a magnet has a net moment or is an antiferromagnet in 4 of 7, gave moments to 7 of 18 that have no magnetic order, and made weak magnets' moments several times too large. Its competing phases and elements may have used any of our builds. Put on one zero, their energies agreed within 0.13 meV per atom in nine of ten, but about one magnetic run in fifty ended in another state."}, "notes": ["The moments are spins alone, and a site's is that within a sphere whose radius is about 0.4 of its atom's shortest bond.", "The values with spin–orbit coupling rest on a further run, with no atom moved and the spins started along c. All the others leave it out.", "The polarisation is averaged over about 0.1 eV."], "caution": "Some of these results are doubtful; see the notes after them.", "values": {"magnetic_order": "ferromagnetic", "kind_of_order_is_decided_in_this_method": false, "net_moment_μB_per_formula_unit": 0.77, "magnetisation_T": 0.079, "site_moments_μB": {"Ba": 0.05, "La": 0.37}, "spin_polarisation_at_fermi_level_percent": 38, "with_spin_orbit": {"sizes_of_spin_moments_μB": {"La": 0.39}, "net_spin_moment_μB_per_formula_unit": 0.82}, "without_it_on_the_same_k_points": {"sizes_of_spin_moments_μB": {"La": 0.39}, "net_spin_moment_μB_per_formula_unit": 0.83}, "list_of_orders": [{"order": "parallel spins", "energy_meV_per_magnetic_atom": 0}, {"order": "spins opposed in none of the La–La pairs at 3.49 Å and all at 9.37 Å", "energy_meV_per_magnetic_atom": 0.5}, {"order": "spins opposed in half of the La–La pairs at 3.49 Å and all at 9.37 Å (0.2 μB on La)", "energy_meV_per_magnetic_atom": 12.5}, {"order": "spins opposed in half of the La–La pairs at 3.49 Å and none at 9.37 Å (0.2 μB on La)", "energy_meV_per_magnetic_atom": 12.9}]}, "structure": {"cell": {"a": 4.919, "c": 18.789}, "sites": [["Ba", "4e", 0, 0, 0.1786], ["La", "4c", 0, 0.5, 0], ["Sb", "4e", 0, 0, 0.3731]], "relaxed_in": "r²SCAN+rVV10", "starting_structure": "a calculated one, made by putting other elements into a structure from the Materials Project or the Crystallography Open Database and relaxing it with the learned potential PET-OMat"}, "ground_state": {"method": "r²SCAN+rVV10", "program": "dft", "energy_above_hull_meV_per_atom": 24}, "notes_on_the_results": {"notes": ["By their coarse meshes of k-points, the list's energies can be several meV off.", "The magnetic order is undecided, since the lowest states are too close to rank with confidence. One of them has opposed spins and no net moment, and the values are for another. DFT often gives a metal weak moments that the real one lacks, so this one's may not be real.", "This is the lowest state found from eight collinear starts. The list's distances and energies, per La, are from rougher runs with fewer k-points, on the structure relaxed from parallel spins. With the two compared states relaxed and with the full k-points, the best other state lies 1.2 meV per La higher. The list leaves out the state without moments, which lies at +23."]}}